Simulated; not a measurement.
{"formula": "Rb2Cu2ThTe4", "space_group": "C2/m", "property": "band gap", "method": {"name": "HSE06, without phonons or spin–orbit coupling, but for the values that name the coupling", "program": "dft", "known_error": "In our tests on 80 compounds of Cu or Ag, HSE06 missed the measured gap by 0.35 eV on average, and was usually too narrow."}, "notes": ["The change that spin–orbit coupling makes to the gap is from HSE06 made self-consistent with it."], "structure": {"cell": {"a": 16.077, "b": 4.415, "c": 8.565, "beta": 109.03}, "sites": [["Rb", "4i", 0.1383, 0, 0.5613], ["Cu", "4i", 0.3244, 0, 0.0113], ["Th", "2a", 0, 0, 0], ["Te", "4i", 0.2029, 0, 0.1708], ["Te", "4i", 0.4788, 0, 0.2436]], "relaxed_in": "r²SCAN+rVV10", "starting_structure": "a calculated one from the Alexandria database"}, "values": {"band_gap_eV": 1.0, "gap_type": "direct", "valence_top_at": "Γ", "conduction_bottom_at": "Γ", "least_direct_gap_eV": 1.0, "band_gap_with_spin_orbit_eV": 0.89, "least_direct_gap_with_spin_orbit_eV": 0.89}, "ground_state": {"method": "r²SCAN+rVV10", "program": "dft", "energy_above_hull_meV_per_atom": 2, "band_gap_eV": 0.62, "band_gap_with_spin_orbit_eV": 0.56, "magnetic_order": "none"}, "run_times": {"this_property": ["HSE06 single point with band energies (9 atoms, 72 k-points, bands at 2 k-points): 32 s on 16 vCPUs (AMD EPYC).", "HSE06 single point, 2 runs (9 atoms): 7 s (16 k-points) and 24 s (72 k-points) on 16 vCPUs (AMD EPYC).", "HSE06+SOC single point (9 atoms, 16 k-points): 83 s on 16 vCPUs (Intel Xeon).", "Together these used 39 vCPU-minutes."]}}